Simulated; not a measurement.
{"formula": "YZrGe", "space_group": "P4/nmm", "property": "optical response and colour of a metal", "method": {"name": "r²SCAN", "program": "dft", "known_error": "In our tests on 21 metals, its reflectance near 633 nm missed the measured one by 4 percentage points in the median, but by 19 to 28 in copper, TiN and AuAl₂, and in an earlier test by 38 in VN."}, "notes": ["The spectrum is that of independent particles, without local fields or spin–orbit coupling. The free electrons' damping isn't calculated, but taken as 0.1 eV. The transitions between bands are smeared by 0.1 eV, and their lifetimes, which would smooth peaks and dips, are left out.", "A reflectance is a flat surface's at normal incidence, and the colour is that of its mirror reflection in daylight. They and ε are means over polarisations. The film is free-standing and has that mean ε, and the sunlight is AM1.5G. The sphere is far smaller than the wavelength, and a value for a range is a mean over photon energy. The dip is the lowest clear local minimum from 390 to 750 nm, and its place is only rough.", "The lowest plasmon is taken as the first energy at which ε₁ rises through zero with an ε₂ under 2, or under 5 if that zero is sharp. The strongest peak of energy loss can lie far higher. Over 8 eV ε₁ often grazes zero, so the plasmon can be many eV wide, and another zero could have counted. Its energy hasn't been tested against measurement."], "values": {"unscreened_plasma_energy_of_free_electrons_eV": 2.91, "least_unscreened_plasma_energy_over_polarisations_eV": 1.83, "polarisation_of_plasmon_and_onset": "across c", "lowest_plasmon_eV": 15.37, "interband_onset_eV": null, "reflectance_percent": {"450 nm": 48, "550 nm": 48, "633 nm": 44, "650 nm": 44}, "permittivity_at_633_nm": {"ε1": 8.9, "ε2": 16}, "dip_in_reflectance": {"wavelength_nm": 720, "reflectance_percent": 41}, "interband_ε2": {"0.5 eV": 38, "0.75 eV": 25, "1 eV": 22, "1.25 eV": 16, "1.5 eV": 18, "2 eV": 16, "3 eV": 13, "5 eV": 8.5}, "colour_CIELAB": {"L*": 75, "a*": -3, "b*": -1, "C*": 4}, "sunlight_absorbed_by_an_opaque_piece_percent": 51, "daylight_through_a_10_nm_film_percent": 24, "width_of_hyperbolic_range_eV": 0.0, "absorption_of_a_small_sphere_in_water_um2_per_um3": {"400 to 700 nm": 14, "700 to 1350 nm": 6.5}, "mean_interband_ε2_from_800_to_2500_nm": 23}, "structure": {"origin_choice": 2, "cell": {"a": 4.194, "c": 7.919}, "sites": [["Y", "2c", 0.25, 0.25, 0.3472], ["Zr", "2a", 0.75, 0.25, 0], ["Ge", "2c", 0.25, 0.25, 0.737]], "relaxed_in": "r²SCAN", "starting_structure": "a calculated one from the Alexandria database"}, "ground_state": {"method": "r²SCAN", "program": "dft", "energy_above_hull_meV_per_atom": 9, "magnetic_order": "none"}, "notes_on_the_results": {"notes": ["The free electrons' plasma energy is 2.91 eV (3.3 across c and 1.8 along c). The plasmon is given for light polarised across c, where the crystal conducts best. That polarisation's ε₁ first rises through zero at 1.11 eV, but with an ε₂ of 20 that is too damped to count as a plasmon. The lowest zero that is sharp, or has little loss, is the plasmon at 15.37 eV.", "Up to 8 eV, the mean ε₂ of the transitions between bands has local peaks of 19 at 2.3 eV, 9.6 at 5.3 eV and 9.6 at 6.7 eV. For light polarised across c, the ε₂ of the transitions between bands is already over 1 at 0.3 eV, the lowest energy that is looked at, so no onset is given. A clear window, in which it stays under 1 just above the plasmon, is looked for only where the plasmon lies under 5 eV.", "At 633 nm, depending on the polarisation, it reflects 42% across c and 50% along c, a contrast of 9 points by the unrounded values.", "Between 0.5 and 5 eV, a small sphere of it in water absorbs with its most prominent peak at 4.24 eV, where its cross-section for each volume is 50 μm² per μm³ and ε is −0.54 + 7.8i for the polarisation that absorbs most. The sphere's plasmon needs ε₁ near −3.5 and a small ε₂.", "From 6.21 eV to 7.01 eV, ε₁ is negative for one polarisation and positive for another, and that is the widest of several such stretches. But to count as hyperbolic it has to be larger in size than ε₂ in both, and no such range is 0.05 eV wide. Within that stretch it comes nearest at 6.55 eV, where ε is −1.0 + 9.7i across c and 0.87 + 8.0i along c."]}, "run_times": {"this_property": ["r²SCAN single point with independent-particle optics (6 atoms, 432 k-points, 98 bands, k·p interpolation between the k-points): 63 s on 4 vCPUs (AMD EPYC)."]}}